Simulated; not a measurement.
{"formula": "CdTe", "space_group": "F-43m", "property": "the optical frequencies, with the atoms that move in each", "method": {"name": "lattice dynamics at Γ, starting from the crystal as relaxed in revPBE", "program": "our DFT code", "run_in": "revPBE", "as_run": ["Our DFT code calculated the vibrations at Γ by perturbation theory in revPBE, for the relaxed crystal."], "in_general": "The harmonic frequencies at the zone centre of the primitive cell are calculated in the ground state's own method and magnetic order, for a metal or an insulator. They leave out the longitudinal shift, anharmonicity and the rest of the zone, so they can't show that a crystal is stable. Against 15 or more crystals' measurements, r²SCAN's and HSE06's highest frequency was typically 2 or 3% off, more if soft. Our DFT code gives the force constants, or VASP the forces on displaced atoms, from which our own scripts take them. The scripts impose the crystal's symmetry and the acoustic sum rule, and find the modes."}, "notes": ["Our DFT code calculated the vibrations at Γ by perturbation theory in revPBE, for the relaxed crystal."], "values": {"lowest_optical_vibration_at_Γ_in_cm⁻¹": 123, "highest_vibration_at_Γ_without_the_longitudinal_shift_in_cm⁻¹": 123}, "structure": {"cell": {"a": 6.691}, "sites": [["Cd", "4a", 0, 0, 0], ["Te", "4c", 0.25, 0.25, 0.25]], "relaxed_in": "revPBE", "starting_structure": "a measured one from the Crystallography Open Database"}, "notes_on_the_results": {"notes": ["Optical vibrations at Γ in cm⁻¹: 123 (×3). Its kinetic energy is 53% Cd and 47% Te. In a polar crystal these are the transverse frequencies.", "Each element's frequency in cm⁻¹, if one of its atoms moved in every primitive cell, all in step, with the other atoms held, as a root mean square over sites and directions: Cd 90 and Te 84. The root mean square of all the frequencies at Γ, with the three acoustic ones as zero, is 87 cm⁻¹."]}, "run_times": {"this_calculation": ["Our DFT code, revPBE DFPT Γ-point phonons with their ground state (2 atoms, 8×8×8 k-mesh): 8 s on 4 vCPUs (Intel Xeon)."]}}